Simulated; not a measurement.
{"formula": "La2Ir3PtSn4", "space_group": "P-4m2", "property": "orbital make-up of the electronic states", "method": {"name": "r²SCAN, with Löwdin's projections of the states", "program": "our DFT code", "known_error": "In our tests on 61 crystals, our DFT code and VASP agreed within 0.05 eV on a centre and 1 point on a share nine times in ten, but another choice of orbitals often changes a share by 10 to 60% of itself, and typically moves a centre by 0.1 eV, or by 0.3 for an early metal's d and 0.7 for a metal's p."}, "notes": ["Our DFT code projects the states on free atoms' orbitals, made orthogonal by Löwdin's method, and our own script averages over energy, so counts and shares are approximate.", "A shell's centre is the mean energy of the middle 80% of its filled states, over all its element's atoms, and its marks are the means around their 10% and 90% points. Its count includes its share of the bonds, so a formally empty shell has one too.", "Energies are from the Fermi level, and states are counted down to −12 eV, or −17 for La 5d, Sn 5s and Sn 5p. A shell may have gaps between its marks, so its centre is a mean and needn't be a level. Weight in a distant band can pull a mark far out, and the centre too.", "Densities of states are of both spins, and are converged to about 5%, except beside narrow peaks and in dips. Those at the Fermi level are averaged over about 0.1 eV, so beside a steep edge they take in its tail.", "The rest of the states lies in shells that aren't named, such as most elements' outer s, or in no orbital, as between the atoms. Most metals' empty p shells aren't projected on, so their neighbours' counts and shares take in part of that weight.", "The d shell of La is wide enough to take in part of the neighbours' states, so its weight in the filled states and at the Fermi level can be too high.", "The f shell of La is empty in the free atom, so its count is mixed in from other states, and its weight in the filled states and at the Fermi level depends much on the projection.", "These states are calculated without spin–orbit coupling, which would split Ir 5d, Pt 5d and Sn 5p."], "caution": "The crystal's structure or ground state is in some doubt; see the notes after the results.", "values": {"filled_shells": {"La 5d": {"electrons_per_atom": 2.0, "centre_eV": -2.47, "lower_mark_eV": -7.1, "upper_mark_eV": -0.3}, "La 4f": {"electrons_per_atom": 0.2, "centre_eV": -1.74, "lower_mark_eV": -4.5, "upper_mark_eV": -0.2}, "Ir 5d": {"electrons_per_atom": 8.2, "centre_eV": -2.53, "lower_mark_eV": -4.4, "upper_mark_eV": -1.1}, "Pt 5d": {"electrons_per_atom": 9.0, "centre_eV": -3.57, "lower_mark_eV": -5.0, "upper_mark_eV": -2.0}, "Sn 5s": {"electrons_per_atom": 1.3, "centre_eV": -8.05, "lower_mark_eV": -9.8, "upper_mark_eV": -3.1}, "Sn 5p": {"electrons_per_atom": 2.6, "centre_eV": -3.47, "lower_mark_eV": -6.2, "upper_mark_eV": -0.6}}, "states_at_the_fermi_level_per_eV_per_atom": 0.55, "mean_states_per_eV_per_atom_in_ranges_from_the_fermi_level": {"−1.5 to 0 eV": 0.58, "−0.3 to 0 eV": 0.68, "0 to 0.3 eV": 0.52, "0 to 1.5 eV": 0.46}, "shares_at_the_fermi_level_percent": {"Ir 5d": 31, "Sn 5p": 25, "La 5d": 23, "Pt 5d": 8, "La 4f": 3, "Sn 5s": 2, "the rest": 7}, "states_at_the_fermi_level_per_eV_per_atom_of_its_element": {"La 5d": 0.64, "La 4f": 0.07, "Ir 5d": 0.57, "Pt 5d": 0.47, "Sn 5s": 0.032, "Sn 5p": 0.34}}, "structure": {"cell": {"a": 4.509, "c": 10.89}, "sites": [["La", "2g", 0, 0.5, 0.254], ["Ir", "1a", 0, 0, 0], ["Ir", "2g", 0, 0.5, 0.6316], ["Pt", "1b", 0.5, 0.5, 0], ["Sn", "1c", 0.5, 0.5, 0.5], ["Sn", "1d", 0, 0, 0.5], ["Sn", "2g", 0, 0.5, 0.8687]], "relaxed_in": "r²SCAN", "starting_structure": "a calculated one from the Alexandria database"}, "ground_state": {"method": "r²SCAN", "program": "our DFT code", "energy_above_hull_meV_per_atom": 30, "magnetic_order": "antiferromagnetic", "kind_of_order_is_decided_in_this_method": false}, "notes_on_the_results": {"notes": ["Within 1.5 eV of the Fermi level the density of states, per eV and atom and averaged over about 0.1 eV, is highest (0.74) at −0.20 eV. Within 1.5 eV of the Fermi level it is lowest (0.32) at +1.30 eV.", "The remaining notes are on the crystal's structure and ground state.", "The magnetic order is undecided, since the lowest states are too close to rank with confidence. DFT often gives a metal weak moments that the real one lacks, so this one's may not be real."]}, "run_times": {"this_property": ["Our DFT code, r²SCAN single point with density of states (20 atoms, 6×6×6 k-mesh, 11×11×11 k-mesh for the density of states, spin-polarised): 3.6 min on 16 vCPUs (AMD EPYC)."]}}